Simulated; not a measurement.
{"formula": "IrGeAs", "space_group": "P2_1/c", "property": "orbital make-up of the electronic states", "method": {"name": "r²SCAN, with Löwdin's projections of the states", "program": "our DFT code", "known_error": "In our tests on 61 crystals, our DFT code and VASP agreed within 0.05 eV on a centre and 1 point on a share nine times in ten, but another choice of orbitals often changes a share by 10 to 60% of itself, and typically moves a centre by 0.1 eV, or by 0.3 for an early metal's d and 0.7 for a metal's p."}, "notes": ["Our DFT code projects the states on free atoms' orbitals, made orthogonal by Löwdin's method, and our own script averages over energy, so counts and shares are approximate.", "A shell's centre is the mean energy of the middle 80% of its filled states, over all its element's atoms, and its marks are the means around their 10% and 90% points. Its count includes its share of the bonds, so a formally empty shell has one too.", "Energies are from the Fermi level, and states are counted down to −12 eV, or −17 for Ge 4s, Ge 4p, As 4s and As 4p. A shell may have gaps between its marks, so its centre is a mean and needn't be a level. Weight in a distant band can pull a mark far out, and the centre too.", "Densities of states are of both spins, and are converged to about 5%, except beside narrow peaks and in dips. Those at the Fermi level are averaged over about 0.1 eV, so beside a steep edge they take in its tail.", "The rest of the states lies in shells that aren't named, such as most elements' outer s, or in no orbital, as between the atoms. Most metals' empty p shells aren't projected on, so their neighbours' counts and shares take in part of that weight.", "These states are calculated without spin–orbit coupling, which would split Ir 5d."], "caution": "The crystal's structure or ground state is in some doubt; see the notes after the results.", "values": {"filled_shells": {"Ir 5d": {"electrons_per_atom": 7.9, "centre_eV": -3.39, "lower_mark_eV": -6.1, "upper_mark_eV": -1.5}, "Ge 4s": {"electrons_per_atom": 1.5, "centre_eV": -8.49, "lower_mark_eV": -11.7, "upper_mark_eV": -3.2}, "Ge 4p": {"electrons_per_atom": 2.6, "centre_eV": -3.72, "lower_mark_eV": -9.3, "upper_mark_eV": -0.8}, "As 4s": {"electrons_per_atom": 1.6, "centre_eV": -11.37, "lower_mark_eV": -13.2, "upper_mark_eV": -5.1}, "As 4p": {"electrons_per_atom": 3.4, "centre_eV": -3.94, "lower_mark_eV": -7.8, "upper_mark_eV": -0.9}}, "states_at_the_fermi_level_per_eV_per_atom": 0.03, "mean_states_per_eV_per_atom_in_ranges_from_the_fermi_level": {"−1.5 to 0 eV": 0.46, "−0.3 to 0 eV": 0.08, "0 to 0.3 eV": 0.048, "0 to 1.5 eV": 0.25}, "shares_at_the_fermi_level_percent": {"Ir 5d": 37, "As 4p": 32, "Ge 4p": 25, "Ge 4s": 2, "As 4s": 1, "the rest": 2}, "states_at_the_fermi_level_per_eV_per_atom_of_its_element": {"Ir 5d": 0.033, "Ge 4s": 0.002, "Ge 4p": 0.022, "As 4s": 0.001, "As 4p": 0.029}}, "structure": {"cell": {"a": 5.891, "b": 6.265, "c": 6.275, "beta": 117.96}, "sites": [["Ir", "4e", 0.2455, 0.0024, 0.4988], ["Ge", "4e", 0.3347, 0.6404, 0.6702], ["As", "4e", 0.168, 0.1262, 0.837]], "relaxed_in": "r²SCAN", "starting_structure": "a calculated one from the Alexandria database"}, "ground_state": {"method": "r²SCAN", "program": "our DFT code", "energy_above_hull_meV_per_atom": 6, "magnetic_order": "none"}, "notes_on_the_results": {"notes": ["Within 1.5 eV of the Fermi level the density of states, per eV and atom and averaged over about 0.1 eV, is highest (0.84) at the lower end of that range. Within 1.5 eV of the Fermi level it is lowest (0.025) at −0.05 eV.", "The remaining notes are on the crystal's structure and ground state.", "The ground state's bands, in r²SCAN, touch or overlap only slightly, and that functional can close a real gap."]}, "run_times": {"this_property": ["Our DFT code, r²SCAN single point with density of states (12 atoms, 294 k-points, 1,716-point k-mesh for the density of states): 60 s on 16 vCPUs (AMD EPYC)."]}}